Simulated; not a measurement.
{"formula": "PdGeSe4", "space_group": "P2/m", "property": "band gap", "method": {"name": "HSE06, without phonons or spin–orbit coupling, but for the values that name the coupling", "program": "dft", "known_error": "In our tests on nine compounds of Pd, Pt or Ir without moments, none an oxide, fluoride or chloride, HSE06 missed the measured gap by 0.3 eV on average, either way."}, "notes": ["HSE06's band edges were sought on its k-mesh, at points where the ground state's bands lie at or near their edges, and where its own levels pointed to a narrower gap. So a place that symmetry doesn't fix is usually taken from those bands, and is only rough.", "The change that spin–orbit coupling makes to the gap is from HSE06 made self-consistent with it.", "Coordinates of k are in the reciprocal axes of the conventional cell."], "caution": "The crystal's structure or ground state is in some doubt; see the notes after the results.", "values": {"band_gap_eV": 0.22, "gap_type": "indirect", "valence_top_at": "near k = (0, 0.07, 0)", "conduction_bottom_at": "near k = (0.26, 0.26, 0.26)", "least_direct_gap_eV": 0.68, "least_direct_gap_at": "zone-boundary point k = (0.5, 0.5, −0.5)", "band_gap_with_spin_orbit_eV": 0.13, "valence_top_with_spin_orbit_at": "Γ", "least_direct_gap_with_spin_orbit_eV": 0.68}, "structure": {"cell": {"a": 6.262, "b": 3.628, "c": 6.294, "beta": 108.81}, "sites": [["Pd", "1a", 0, 0, 0], ["Ge", "1e", 0.5, 0.5, 0], ["Se", "2m", 0.2494, 0, 0.7573], ["Se", "2n", 0.2402, 0.5, 0.232]], "relaxed_in": "r²SCAN+rVV10", "starting_structure": "a calculated one from the Alexandria database"}, "ground_state": {"method": "r²SCAN+rVV10", "program": "dft", "energy_above_hull_meV_per_atom": 40, "band_gap_eV": 0.0, "magnetic_order": "none"}, "notes_on_the_results": {"notes": ["The remaining notes are on the crystal's structure and ground state.", "The ground state's bands, in r²SCAN+rVV10, touch or overlap only slightly, and that functional can close a real gap."]}, "run_times": {"this_property": ["HSE06 single point with band energies, 2 runs (6 atoms, 120 k-points): 29 s (bands at 7 k-points) and 38 s (bands at 5 k-points) on 16 vCPUs (AMD EPYC).", "HSE06 single point (6 atoms, 120 k-points): 47 s on 16 vCPUs (AMD EPYC).", "r²SCAN+SOC single point with band energies (6 atoms, 224 k-points, with a search for the band edges over many further k-points): 19 s on 16 vCPUs (AMD EPYC).", "HSE06+SOC single point with band energies, 2 runs (6 atoms, 120 k-points): 3.6 min (bands at 3 k-points) and 4.2 min (bands at 5 k-points) on 16 vCPUs (AMD EPYC).", "r²SCAN single point, 2 runs (6 atoms): 8 s (80 k-points) and 31 s (686 k-points) on 4 vCPUs (AMD EPYC).", "r²SCAN single point with band energies, 2 runs (6 atoms, 336 k-points): 12 s (bands at 446 k-points) and 34 s (bands at 1,457 k-points) on 16 vCPUs (AMD EPYC).", "r²SCAN single point with band energies, 2 runs (6 atoms, 336 k-points): 18 s (bands at 15 k-points) and 19 s (bands at 38 k-points) on 4 vCPUs (AMD EPYC).", "Together these used 3.0 vCPU-hours."]}}